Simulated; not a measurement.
{"formula": "Co2Pd9Au", "space_group": "P4/mmm", "property": "magnetic ground state among collinear orders", "method": {"name": "r²SCAN", "program": "dft", "known_error": "On metals of V to Ni other than oxides and halides in our tests, it told rightly whether a magnet has a net moment or is an antiferromagnet in 82 of 96, made strong magnets' net moments 14% too large on average, and gave moments to 13 of 22 that have no magnetic order. Its competing phases and elements may have used any of our builds. Put on one zero, their energies agreed within 0.13 meV per atom in nine of ten, but about one magnetic run in fifty ended in another state."}, "notes": ["The moments are spins alone, and a site's is that within a sphere whose radius is about 0.4 of its atom's shortest bond.", "A label such as Pd1 counts that element's sites, in the structure's order.", "The values with spin–orbit coupling rest on a further run, with no atom moved and the spins started along c. All the others leave it out.", "Moments that are too large can reverse the polarisation's sign, as they do in iron.", "r²SCAN puts the magnetic metals Cr, Fe and Co too low in energy beside many of their compounds, so one that has been made can seem unstable, most of all where that element is among its competing phases.", "In our tests r²SCAN made most magnetic metals' net moments too large, a few by over half. A weak moment can be several times too large, and even a large one may not be real."], "caution": "Some of these results are doubtful; see the notes after them.", "structure": {"cell": {"a": 3.869, "c": 11.784}, "sites": [["Co", "2g", 0, 0, 0.3333], ["Pd", "1c", 0.5, 0.5, 0], ["Pd", "2e", 0, 0.5, 0.5], ["Pd", "2h", 0.5, 0.5, 0.3389], ["Pd", "4i", 0, 0.5, 0.1766], ["Au", "1a", 0, 0, 0]], "relaxed_in": "r²SCAN", "starting_structure": "a calculated one from the Alexandria database"}, "values": {"magnetic_order": "ferromagnetic", "kind_of_order_is_decided_in_this_method": true, "net_moment_μB_per_formula_unit": 7.26, "magnetisation_T": 0.48, "site_moments_μB": {"Co": 2.35, "Pd1": 0.24, "Pd2": 0.37, "Pd3": 0.38, "Pd4": 0.29}, "spin_polarisation_at_fermi_level_percent": -53, "with_spin_orbit": {"sizes_of_spin_moments_μB": {"Co": 2.33, "Pd": {"from": 0.19, "to": 0.34}}, "net_spin_moment_μB_per_formula_unit": 6.91}, "without_it_on_the_same_k_points": {"sizes_of_spin_moments_μB": {"Co": 2.33, "Pd": {"from": 0.2, "to": 0.35}}, "net_spin_moment_μB_per_formula_unit": 6.98}, "list_of_orders": [{"order": "parallel spins", "energy_meV_per_magnetic_atom": 0}, {"order": "spins opposed in none of the Co–Co pairs at 3.87 Å, none at 3.93 Å and all at 7.86 Å", "energy_meV_per_magnetic_atom": 27}, {"order": "spins opposed in half of the Co–Co pairs at 3.87 Å, none at 3.93 Å and all at 7.86 Å", "energy_meV_per_magnetic_atom": 39}, {"order": "spins opposed in none of the Co–Co pairs at 3.87 Å, all at 3.93 Å and none at 7.86 Å", "energy_meV_per_magnetic_atom": 45}, {"order": "spins opposed in all of the Co–Co pairs at 3.87 Å, none at 3.93 Å and none at 7.86 Å", "energy_meV_per_magnetic_atom": 48}]}, "ground_state": {"method": "r²SCAN", "program": "dft", "energy_above_hull_meV_per_atom": 19}, "notes_on_the_results": {"notes": ["By their coarse meshes of k-points, the list's energies can be several meV off.", "The polarisation is averaged over about 0.1 eV, and is negative since it favours the minority spin.", "This is the lowest state found from 15 collinear starts. The list's distances and energies, per Co, are from rougher runs with fewer k-points, on the structure relaxed from parallel spins. With the two compared states relaxed and with the full k-points, the best other state lies 18.2 meV per Co higher. The list leaves out further states, from +46 up."]}}